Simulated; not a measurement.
{"formula": "Ba3CaIr2O9", "space_group": "P-3m1", "property": "Bader charges", "method": {"name": "r²SCAN, with Bader's analysis of the density", "program": "our DFT code", "known_error": "In our tests on over 100 crystals, our DFT code's and VASP's mean charges of an element differed by 0.01 e in the median, and by about 0.3 e at most, in perchlorates, where our DFT code's match a calculation with all the electrons."}, "notes": ["A Bader charge is not an oxidation state: in a salt it's usually smaller, and in an alloy it also counts how the atoms share the space.", "Our own script averages the atoms' charges, and gives any maximum of the density on a bond between two like atoms of a non-metal or metalloid to those atoms.", "Electrons between the atoms, as in an electride, count as an atom's unless the density has a maximum there.", "The values leave out spin–orbit coupling.", "The remaining notes are on the crystal's structure and ground state.", "Without a U, r²SCAN can turn an insulating oxide or halide with moments into a metal.", "The magnetic orders were compared without spin–orbit coupling, which is strong on Ir, and can change which is lowest.", "r²SCAN can give a metal moments that are too large, or that the real one lacks, and can choose the wrong order."], "caution": "The crystal's structure or ground state is in some doubt; see the notes after the results.", "values": {"mean_charges_e": {"Ba": 1.59, "Ca": 1.56, "Ir": 2.01, "O": -1.15}, "mean_basin_volumes_Å3": {"Ba": 22.0, "Ca": 10.5, "Ir": 11.1, "O": 12.4}}, "structure": {"cell": {"a": 5.826, "c": 7.165}, "sites": [["Ba", "1a", 0, 0, 0], ["Ba", "2d", "1/3", "2/3", 0.3349], ["Ca", "1b", 0, 0, 0.5], ["Ir", "2d", "1/3", "2/3", 0.8416], ["O", "3e", 0.5, 0, 0], ["O", "6i", 0.1787, 0.8213, 0.6861]], "relaxed_in": "r²SCAN", "starting_structure": "a calculated one from the Materials Project"}, "ground_state": {"method": "r²SCAN", "program": "our DFT code", "energy_above_hull_meV_per_atom": 2, "magnetic_order": "antiferromagnetic", "kind_of_order_is_decided_in_this_method": false}, "notes_on_the_results": {"notes": ["The remaining notes are on the crystal's structure and ground state.", "The magnetic order is undecided, since the lowest states are too close to rank with confidence.", "The Ir ions lie on a symmetry axis and, by a rough count from the net moment, may have their d level partly filled, and no run started from a Jahn–Teller distortion that alternates from ion to ion. So r²SCAN could have missed a gap that needs such a distortion, or an order of the orbitals or charges.", "Spin–orbit coupling takes the ground state's density of states at the Fermi level from 0.16 to 0.21 per eV per atom.", "By the formula's charges, its Ir has four 5d electrons, and in an octahedron spin–orbit coupling usually leaves such an ion with no moment (J = 0). So the real crystal may well have no moments on Ir, and no order of them. In our tests K₂OsBr₆ and Ba₂YIrO₆ kept their moments even with the coupling, though both are really non-magnetic (Warzanowski et al., doi:10.1103/PhysRevB.108.125120, 2023; and Hammerath et al., arXiv:1707.06027, 2017)."]}, "run_times": {"this_property": ["Our DFT code, r²SCAN single point with Bader charges (30 atoms, 288 k-points, spin-polarised): 41 s on 16 vCPUs (AMD EPYC)."]}}